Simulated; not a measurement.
{"material": "amorphous SiO₂/largely crystalline HfO₂ with an oxide layer of 75% Ta and 25% Ba", "family": "dipole layers between amorphous silica and largely crystalline hafnia", "design": {"dopant": "Ta", "codopant": "Ba", "share": 25}, "added_cations_1e14_per_cm2": {"Ba": 1.81, "Ta": 5.44}, "method": "Learned potentials made this structure. NEP89 quenched the two films, and PET-MAD relaxed them, and then, with every mass set to 25 u, melted the middle of the stack at 5000 K, held it at 3200 K for 4.5 ps, cooled it to 1400 K in 9 ps and then to 100 K, and relaxed it. r²SCAN at 500 eV (PAW, Γ point, dipole correction) then relaxed it for up to 12 steps, towards 0.12 eV/Å. Atoms tagged 0 stayed where the potentials put them, and those tagged 2 moved as one body. The undoped stacks' and crystalline oxides' values were calculated beforehand in the DFT code, with the same PAW files. A threshold shift is the vacuum step of a blank, which is the same stack with a layer of HfO₂, less this stack's.", "check_against_measurements": "This method missed its check: for six elements, differences between mean shifts were 0.32 V off, where 0.25 was allowed and predicting no change gives 0.44. That supports a large change's direction, and not its size. The other quantities are unchecked. No measured shift was compared for Ba.", "limits": "There is no silicon channel, gate metal or fixed charge, and the layer was put at the interface by hand. The potentials have no explicit long-range electrostatics. PET-MAD's energies favour large dipoles more than r²SCAN's do, so it probably exaggerates differences between layers. The slab's free faces can set its gap. The melt's height is fixed by an assumed volume for each oxide, which the added thickness mostly repeats.", "note": "This is one small glass. Its step scatters from glass to glass by 0.6 to 1.2 V, depending on the layer, so only the mean of many is a prediction. A state's shares are as the DFT code divides it among the atoms, and another division would give other shares.", "zero_of_the_shifts": "The blank only adds HfO₂ to HfO₂, which should shift nothing, yet its vacuum step lies 0.26 ± 0.05 V from that of the stack with no layer, for an unknown cause. So the zero of these shifts is unsure by about that much, and those from the blank were mostly more negative than the measured ones.", "threshold_shift_of_all_cells_V": {"mean": -0.51, "standard_error": 0.082, "cells": 127, "mean_from_the_stack_with_no_layer": -0.246}, "r2SCAN": {"vacuum_step_hafnia_less_silica_eV": -0.489, "slab_gap_eV": 3.724, "highest_filled_state_shares": {"O": 0.95, "Si": 0.0, "Hf": 0.03, "Ta": 0.02, "Ba": 0.0}, "lowest_empty_state_shares": {"O": 0.6, "Si": 0.34, "Hf": 0.0, "Ta": 0.05, "Ba": 0.01}, "threshold_shift_V": -1.035, "largest_force_left_eV_per_angstrom": 0.115, "dopants": {"Ba": {"effective_coordination_number": 6.75, "oxygen_bond_angstrom": 2.742, "share_of_its_oxygens_on_Si": 0.4, "share_of_its_oxygens_on_Hf": 0.4}, "Ta": {"effective_coordination_number": 4.51, "oxygen_bond_angstrom": 1.896, "share_of_its_oxygens_on_Si": 0.24, "share_of_its_oxygens_on_Hf": 0.52}}, "Si_O_Si_bridges": 45, "oxygens_on_one_Si": 6, "O_O_bonds": 0}, "structure_from_the_learned_potentials": {"cell_angstrom": [10.5, 10.5, 30.0], "elements": "O Si Si O O O Si O O O O Si O Si Si O Si Si O O O Si Si O O O O O O O O O Si O O O Si Si O O O Si O O O O Si O Si O Si O O O O Si O O Si Si O O Si Si O O Si O Si O O O Hf O O Hf O O Hf O O O Hf Hf Hf O O Hf O O Hf O O Hf O O O Hf O O O O O O Hf Hf O O O O O O O O O O O Hf Hf O O O O O O Hf Hf O O Hf O O Hf Hf Hf O O O O Hf O Hf Hf Hf O Ta O Ta Ta O Ta O Ta O Ba O O Ba O O O O O O O O O Ta O", "tags": "1101111001111010111110111011011110010100000000110000011001111100100100001221221122211221221112221111111221112112122212211121221222112222211112211111111111111111111111111", "positions_angstrom": [[2.5, 4.642, 10.794], [1.504, 8.089, 9.808], [0.545, 3.571, 9.091], [10.301, 1.647, 13.161], [10.498, 4.609, 10.222], [8.354, 2.99, 12.05], [5.041, 1.687, 11.353], [4.433, 6.752, 5.504], [5.133, 9.379, 6.0], [0.036, 9.028, 10.313], [4.864, 5.539, 9.714], [1.085, 5.369, 11.223], [7.976, 0.525, 13.005], [8.955, 9.348, 7.141], [5.658, 7.781, 13.036], [5.259, 4.156, 5.56], [7.862, 7.892, 11.038], [8.006, 9.511, 13.557], [4.215, 8.319, 12.492], [1.469, 2.445, 9.781], [6.506, 7.333, 11.67], [8.358, 6.497, 8.395], [3.958, 9.386, 11.314], [5.739, 2.718, 12.354], [4.036, 2.485, 10.37], [4.256, 7.725, 7.942], [8.585, 6.867, 10.016], [0.93, 6.99, 11.109], [6.817, 6.023, 8.318], [4.2, 0.387, 11.912], [8.694, 8.55, 12.308], [6.484, 9.068, 13.581], [6.107, 10.226, 9.587], [9.848, 2.943, 8.117], [9.446, 10.3, 8.355], [6.274, 1.044, 10.471], [4.066, 5.213, 5.938], [2.588, 3.022, 10.849], [5.896, 3.523, 7.971], [5.955, 1.586, 6.045], [10.474, 4.151, 5.828], [6.244, 3.152, 6.425], [1.408, 8.662, 8.178], [2.59, 8.597, 5.937], [10.284, 9.016, 6.216], [8.441, 7.936, 7.715], [6.943, 3.829, 12.06], [9.376, 0.859, 10.829], [6.064, 0.06, 6.659], [7.864, 3.404, 6.238], [1.165, 8.214, 6.645], [2.559, 4.74, 5.491], [1.379, 4.453, 7.994], [7.677, 9.38, 10.028], [2.239, 2.559, 12.335], [1.242, 4.994, 6.442], [0.971, 6.608, 6.474], [2.517, 6.813, 9.418], [8.961, 1.547, 12.255], [9.408, 10.065, 9.911], [5.097, 9.148, 10.18], [6.853, 4.238, 10.434], [9.262, 3.897, 6.903], [3.867, 6.323, 8.731], [2.482, 9.142, 10.719], [5.434, 0.229, 8.159], [4.122, 8.143, 6.344], [0.845, 4.851, 12.741], [6.134, 4.733, 9.032], [9.126, 5.378, 7.544], [7.634, 10.082, 6.502], [3.843, 5.244, 7.538], [3.939, 2.095, 19.039], [5.489, 7.561, 22.692], [5.487, 10.284, 22.499], [1.81, 1.52, 16.852], [8.988, 7.56, 22.691], [7.24, 5.074, 24.454], [0.294, 7.259, 18.917], [0.183, 3.727, 20.35], [8.991, 10.284, 22.5], [0.238, 2.634, 24.504], [8.988, 3.781, 24.081], [9.01, 4.842, 20.372], [7.355, 2.294, 19.251], [3.737, 5.075, 24.454], [8.986, 2.31, 22.691], [3.613, 7.36, 19.178], [3.737, 7.883, 24.506], [7.238, 2.633, 24.509], [9.055, 10.173, 20.389], [2.868, 3.084, 17.754], [7.348, 3.616, 20.751], [8.99, 9.03, 24.082], [0.239, 7.882, 24.505], [0.239, 10.325, 24.456], [8.87, 6.434, 19.06], [1.874, 4.686, 20.458], [5.752, 0.788, 18.871], [7.153, 0.208, 16.464], [7.069, 6.156, 20.765], [10.486, 8.83, 20.296], [10.392, 0.748, 16.325], [0.237, 5.075, 24.454], [1.989, 3.78, 24.08], [7.036, 7.188, 18.759], [3.745, 6.142, 20.888], [7.322, 8.892, 20.024], [7.238, 10.323, 24.456], [5.651, 3.296, 18.9], [5.32, 6.132, 18.887], [8.99, 5.034, 22.496], [2.061, 2.503, 15.009], [1.989, 10.283, 22.499], [5.489, 5.035, 22.498], [5.489, 2.31, 22.693], [7.29, 0.923, 20.875], [5.489, 3.781, 24.081], [7.238, 6.446, 22.98], [3.353, 7.346, 17.091], [2.035, 5.971, 18.92], [0.048, 5.875, 17.212], [1.989, 2.309, 22.691], [8.612, 3.746, 18.507], [3.738, 2.634, 24.507], [3.738, 1.194, 22.982], [5.462, 4.767, 20.405], [7.239, 7.882, 24.508], [1.987, 5.034, 22.498], [1.989, 9.03, 24.082], [0.265, 6.227, 20.809], [3.843, 8.876, 20.532], [0.237, 6.445, 22.98], [5.489, 9.031, 24.082], [0.237, 1.194, 22.981], [1.988, 7.561, 22.689], [3.738, 10.324, 24.457], [3.838, 0.891, 20.803], [3.612, 3.607, 20.411], [1.88, 10.065, 20.315], [4.085, 0.979, 17.001], [7.237, 1.195, 22.982], [3.738, 6.446, 22.98], [5.55, 9.959, 20.424], [5.186, 4.547, 15.873], [0.9, 3.123, 13.699], [8.692, 0.651, 18.575], [6.577, 5.457, 15.313], [3.095, 8.529, 15.707], [5.476, 6.765, 14.215], [5.45, 10.244, 17.072], [10.427, 4.06, 15.002], [9.048, 10.176, 16.805], [9.629, 8.674, 17.686], [0.804, 9.0, 13.098], [0.225, 0.79, 20.88], [1.938, 8.548, 18.906], [2.662, 5.007, 16.195], [0.418, 2.975, 17.296], [2.304, 7.522, 14.427], [6.962, 4.851, 13.277], [2.143, 0.81, 18.794], [8.013, 4.338, 15.893], [5.349, 8.792, 18.372], [2.036, 10.01, 15.885], [4.839, 9.277, 15.562], [8.928, 9.364, 14.854], [9.69, 4.274, 16.846], [6.964, 6.742, 16.754]]}, "structure_after_r2SCAN": {"cell_angstrom": [10.5, 10.5, 30.0], "elements": "O Si Si O O O Si O O O O Si O Si Si O Si Si O O O Si Si O O O O O O O O O Si O O O Si Si O O O Si O O O O Si O Si O Si O O O O Si O O Si Si O O Si Si O O Si O Si O O O Hf O O Hf O O Hf O O O Hf Hf Hf O O Hf O O Hf O O Hf O O O Hf O O O O O O Hf Hf O O O O O O O O O O O Hf Hf O O O O O O Hf Hf O O Hf O O Hf Hf Hf O O O O Hf O Hf Hf Hf O Ta O Ta Ta O Ta O Ta O Ba O O Ba O O O O O O O O O Ta O", "tags": "1101111001111010111110111011011110010100000000110000011001111100100100001221221122211221221112221111111221112112122212211121221222112222211112211111111111111111111111111", "positions_angstrom": [[2.501, 4.583, 10.788], [1.469, 8.059, 9.811], [0.545, 3.571, 9.091], [10.259, 1.381, 13.032], [10.495, 4.575, 10.237], [8.319, 2.868, 12.055], [5.012, 1.635, 11.34], [4.433, 6.752, 5.504], [5.133, 9.379, 6.0], [-0.055, 8.906, 10.276], [4.864, 5.531, 9.711], [1.091, 5.302, 11.261], [7.861, 0.407, 13.025], [8.955, 9.348, 7.141], [5.505, 7.641, 12.913], [5.259, 4.156, 5.56], [7.74, 7.798, 10.97], [7.845, 9.358, 13.474], [4.077, 8.237, 12.401], [1.475, 2.416, 9.71], [6.373, 7.223, 11.544], [8.358, 6.497, 8.395], [3.861, 9.375, 11.285], [5.704, 2.688, 12.323], [4.043, 2.431, 10.318], [4.256, 7.725, 7.942], [8.568, 6.809, 10.006], [0.937, 6.92, 11.12], [6.817, 6.023, 8.318], [4.162, 0.351, 11.91], [8.559, 8.471, 12.213], [6.324, 8.937, 13.445], [6.058, 10.179, 9.582], [9.848, 2.943, 8.117], [9.446, 10.3, 8.355], [6.256, 0.974, 10.49], [4.066, 5.213, 5.938], [2.588, 2.96, 10.789], [5.896, 3.523, 7.971], [5.955, 1.586, 6.045], [10.474, 4.151, 5.828], [6.244, 3.152, 6.425], [1.408, 8.662, 8.178], [2.59, 8.597, 5.937], [10.284, 9.016, 6.216], [8.441, 7.936, 7.715], [6.937, 3.752, 11.997], [9.207, 0.744, 10.786], [6.064, 0.06, 6.659], [7.864, 3.404, 6.238], [1.165, 8.214, 6.645], [2.559, 4.74, 5.491], [1.379, 4.453, 7.994], [7.586, 9.283, 9.951], [2.218, 2.414, 12.238], [1.242, 4.994, 6.442], [0.971, 6.608, 6.474], [2.521, 6.812, 9.421], [8.852, 1.391, 12.234], [9.336, 9.959, 9.885], [5.0, 9.139, 10.149], [6.874, 4.184, 10.392], [9.262, 3.897, 6.903], [3.867, 6.323, 8.731], [2.377, 9.177, 10.7], [5.434, 0.229, 8.159], [4.122, 8.143, 6.344], [0.842, 4.701, 12.743], [6.134, 4.733, 9.032], [9.126, 5.378, 7.544], [7.634, 10.082, 6.502], [3.843, 5.244, 7.538], [3.724, 1.668, 18.88], [5.288, 7.052, 22.462], [5.287, 9.775, 22.269], [1.6, 1.113, 16.696], [8.788, 7.051, 22.461], [7.04, 4.565, 24.224], [0.094, 6.779, 18.724], [0.003, 3.244, 20.099], [8.79, 9.774, 22.269], [0.037, 2.124, 24.274], [8.788, 3.272, 23.85], [8.825, 4.339, 20.152], [7.124, 1.853, 19.049], [3.537, 4.566, 24.224], [8.786, 1.8, 22.461], [3.422, 6.922, 18.954], [3.537, 7.374, 24.276], [7.037, 2.124, 24.279], [8.859, 9.701, 20.186], [2.535, 2.698, 17.721], [7.142, 3.146, 20.542], [8.789, 8.521, 23.852], [0.038, 7.373, 24.275], [0.038, 9.816, 24.226], [8.671, 5.919, 18.831], [1.695, 4.203, 20.209], [5.532, 0.386, 18.681], [6.959, -0.125, 16.281], [6.888, 5.69, 20.55], [10.287, 8.348, 20.098], [10.265, 0.21, 16.251], [0.037, 4.566, 24.224], [1.788, 3.271, 23.85], [6.887, 6.779, 18.592], [3.55, 5.672, 20.646], [7.11, 8.441, 19.819], [7.038, 9.814, 24.226], [5.427, 2.884, 18.675], [5.155, 5.738, 18.674], [8.789, 4.525, 22.266], [1.895, 2.195, 14.894], [1.788, 9.774, 22.269], [5.288, 4.526, 22.268], [5.288, 1.8, 22.463], [7.082, 0.445, 20.654], [5.288, 3.272, 23.851], [7.037, 5.936, 22.75], [3.206, 6.936, 16.863], [1.858, 5.524, 18.69], [-0.131, 5.467, 16.992], [1.788, 1.8, 22.461], [8.396, 3.277, 18.286], [3.538, 2.124, 24.276], [3.537, 0.685, 22.752], [5.264, 4.336, 20.179], [7.038, 7.373, 24.278], [1.787, 4.525, 22.267], [1.788, 8.521, 23.851], [0.075, 5.73, 20.571], [3.623, 8.408, 20.323], [0.037, 5.936, 22.749], [5.289, 8.522, 23.852], [0.036, 0.685, 22.751], [1.787, 7.052, 22.459], [3.538, 9.815, 24.227], [3.636, 0.416, 20.581], [3.443, 3.14, 20.27], [1.665, 9.576, 20.092], [3.89, 0.679, 16.785], [7.037, 0.686, 22.752], [3.537, 5.936, 22.75], [5.323, 9.514, 20.194], [4.984, 4.312, 15.62], [0.814, 2.889, 13.568], [8.474, 0.241, 18.406], [6.398, 5.23, 15.132], [2.968, 8.114, 15.475], [5.299, 6.578, 14.048], [5.247, 9.917, 16.875], [10.178, 3.71, 14.802], [8.819, 9.757, 16.698], [9.283, 8.216, 17.58], [0.64, 8.86, 13.118], [0.026, 0.309, 20.639], [1.718, 8.081, 18.667], [2.463, 4.608, 16.095], [0.149, 2.543, 17.018], [2.146, 7.162, 14.178], [6.975, 4.827, 13.16], [1.972, 0.313, 18.566], [7.77, 4.015, 15.712], [5.107, 8.446, 18.157], [1.923, 9.616, 15.63], [4.675, 8.94, 15.369], [8.751, 9.046, 14.744], [9.447, 3.891, 16.646], [6.81, 6.484, 16.552]]}, "run_times": ["melt and quench of 2 cells with the learned potential PET-MAD, 64 runs (169 atoms): 2,035 to 5,130 s each on 4 vCPUs (AMD EPYC, Intel Xeon).", "r²SCAN relaxation, 128 runs (169 atoms): 124 to 1,449 s each on 16 vCPUs (AMD EPYC, Intel Xeon).", "HSE06 single point, 4 runs (169 atoms): 440 to 736 s each on 16 vCPUs (AMD EPYC, Intel Xeon)."]}